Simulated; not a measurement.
{"formula": "CoSi2", "space_group": "Fm-3m", "property": "sound speeds, the Debye temperature, and rough estimates of the thermal conductivity", "method": {"name": "Christoffel's equation for sound, starting from the crystal as relaxed in MS2", "program": "VASP 6.6.1", "run_in": "MS2", "by_quantity": ["Debye temperature, longitudinal speed of sound, transverse speed of sound: MS2, from the elastic constants"], "in_general": "The elastic constants, from strained cells in the ground state's own method, give the speeds and the Debye temperature. Cahill's model gives the conductivity of a glass, and Slack's formula a rough one for the crystal, with no scattering calculated and the anharmonicity guessed from Poisson's ratio. In our test on 51 measured crystals, with r²SCAN's elastic constants, Slack's was typically off by a factor of 2.6, either way. The ground state's own program gives the stresses. Our own scripts fit the elastic constants to them, and apply the published formulas."}, "values": {"longitudinal_sound_speed_of_a_polycrystal_in_km/s": 7.25, "shear_sound_speed_of_a_polycrystal_in_km/s": 3.33, "Debye_mean_of_the_sound_speeds_in_km/s": 3.73, "highest_sound_speed_in_any_direction_in_km/s": 7.56, "lowest_sound_speed_in_any_direction_in_km/s": 2.71, "acoustic_impedance_of_a_polycrystal_in_MRayl": 36.8, "Debye_temperature_from_the_elastic_constants_in_K": 478, "least_lattice_thermal_conductivity_at_300_K_by_Cahill's_model_in_W/(m_K)": 1.16, "lattice_thermal_conductivity_at_300_K_by_Slack's_formula_in_W/(m_K)": null}, "structure": {"cell": {"a": 5.32}, "sites": [["Co", "4a", 0, 0, 0], ["Si", "8c", 0.25, 0.25, 0.25]], "relaxed_in": "MS2", "starting_structure": "a measured one from the Crystallography Open Database"}, "notes_on_the_results": {"notes": ["Sound, from the elastic constants by VASP's MS2: in a polycrystal 7.25 km/s lengthwise and 3.33 in shear, from a bulk modulus of 191 GPa, a shear modulus of 56.4 GPa and a density of 5.08 g/cm³. Its acoustic impedance is 36.8 MRayl.", "The three waves' speeds in km/s are 6.89, 3.82 and 3.82 along a. Over all directions they range from 2.71 to 7.56.", "Debye temperature: 478 K, from a mean speed of 3.73 km/s, which is over the single crystal's directions and weights the slowest waves most.", "Cahill's model gives 1.16 W/(m K) at 300 K for the conductivity that its lattice would have as a glass, which is roughly the least that it could have.", "In MS2 it is a metal, whose electrons carry and scatter heat, so Slack's estimate is left out."]}, "run_times": {"this_calculation": ["The learned potential PET-OMat, finite-difference Hessian to precondition DFT's relaxation, 2 runs (3 atoms): 6 s each on 4 vCPUs (Intel Xeon).", "VASP, MS2 relaxation in a fixed cell for the elastic constants, 2 runs (3 atoms, 20×20×20 k-mesh, 3 steps): 10 to 12 min each on 16 vCPUs.", "Together these used 6.0 vCPU-hours."]}}